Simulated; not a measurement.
{"defect": "Zn in place of Al", "place": "5.0 Å into the amorphous Al₂O₃ from interface 1, amorphous InGaZnO₄ under amorphous Al₂O₃", "stack": "amorphous Al₂O₃ on amorphous InGaZnO₄", "series": ["Zn on the Al site of amorphous Al₂O₃ in a stack of amorphous Al₂O₃ on amorphous InGaZnO₄, by its depth at interface 1, amorphous InGaZnO₄ under amorphous Al₂O₃"], "model": "The clean cell has 270 atoms and is 11.0 × 11.0 Å in the plane. It repeats 14 Å of amorphous InGaZnO₄ and 11 Å of amorphous Al₂O₃, with no vacuum. The periodic stack has 14 Å of amorphous InGaZnO₄ and 11 Å of amorphous Al₂O₃, with two abrupt interfaces and no hydrogen. Both glasses were melted and quenched together, with walls to keep their cations from mixing, on the learned potential NEP89, and then annealed on the learned potential PET-MAD, while a restraint kept the layers from polarising along the normal. This one was chosen from 8 that r²SCAN relaxed, by their energies, gaps, built-in fields and odd coordinations. r²SCAN aged it by keeping whichever of 630 local disturbances lowered it, and relaxed its atoms and its period at a fixed area. The disorder of so small a cell leaves a built-in field of about 0.4 V/nm in the amorphous InGaZnO₄, in r²SCAN. It is one model of many possible local structures.", "method": "Plane-wave PAW DFT in our DFT code, with waves that fade out about a cutoff of 510 eV and end at 561, the one k-point (¼, ¼, ¼) and 0.01 eV of Gaussian smearing. The meta-GGA r²SCAN and the screened hybrid HSE06 each relaxed all the atoms, at a fixed lattice. The learned potential PET-MAD, which knows no charge, relaxed 42 starts near this site and proposed 14 forms. Rough neutral single points, and then the relaxed states' orbitals, suggested which charges could be stable with the Fermi level between about 0.0 and 4.2 eV on HSE06's scale below. No charge past ±4 was tried, nor past ±2 in a cell that differs from the clean one only by an O atom or an added H. r²SCAN relaxed the likeliest forms, and some that were built by rule, with the charge +4, +3, +2, +1, 0 or −1. In each charge that it held, it also relaxed any new form among the lowest two that another learned potential found from those forms and 32 or more distortions. That search had two rounds, whose starts and forms are counted together, repeats included. The second had more and other distortions, and handed up to twice as many forms to r²SCAN. HSE06 relaxed the lowest of them and further starts, with the charge +2, +1, 0 or −1. Each charge's lowest state was then solved again, in every functional, with a free spin and a search for lower electronic states. A charge counts only if it stays at the defect. Its periodic images are removed by this study's own solution of Komsa and Pasquarello's model, with a Gaussian charge and a fitted dipole between layers of calculated permittivity, lined up at the far atoms. As a check, HSE06 relaxed each state again in a cell of twice the area, without that search. A layer's band edges are calculated apart, in the same functional on a k-mesh, and lined up by the potential at its inner atoms. They are the bulk material's, and lack a thin layer's confinement, though a monolayer's are those of the lone sheet. A crystal's have r²SCAN's shift from spin–orbit coupling, which nothing else has, and a glass's lie in the tails of its bands. No energy has vibrations or temperature.", "known_errors": "Against 10 measured levels of dangling bonds at Si and SiC under SiO₂, HSE06 was 0.58 eV off on average (28% of the gap). That failed our check, as it did no better between like cases than predicting no change. On Si its +1/0 levels were on average 0.31 eV too low (28%), and its 0/−1 levels 0.13 eV too high (12%). On SiC those of a C adatom over a second-layer C, which may not be the measured centre, were 2.01 eV too high (62%). Against 46 measured levels of main-group defects in bulk crystals, placed in the middle of such stacks' channels, HSE06 gave a value for 43, and was 0.13 eV off on average (7% of the gap). That missed our marks, but beat predicting no change between like cases. Against 24 measured levels of transition metals placed likewise, HSE06 was 0.18 eV off on average (13% of the gap). That passed our check. Against 9 measured levels in insulators, which are less surely assigned, HSE06 gave a value for 7, and was 0.54 eV off on average (8% of the insulator's calculated gap), mostly too low. That missed our marks, but beat predicting no change between like cases. Against 36 measured valence offsets at insulators, HSE06 was 0.73 eV off on average (36% of their size), mostly too low. That missed our marks, but beat predicting no change between like cases. HSE06's isotropic hyperfine couplings were a median of 22% from 9 measured ones. That missed our marks, but beat predicting no change between like cases. This stack's HSE06 barrier for holes from amorphous InGaZnO₄ into amorphous Al₂O₃, as a mean over its interfaces, is 1.21 eV (127%) under one laboratory's measurement, and has the opposite sign, so which side's band edge is the higher is probably wrong here. A 4×4 k-mesh moved r²SCAN's formation energies of seven defects by up to 0.03 eV (about 1%) in a stack on Si that is 12 Å wide, and a Si vacancy's by 0.18 eV (about 5%) in one of 11 Å. The search for forms had one round unless the method says two, and it can miss a lower one, above all in a glass. After one round, a harder search put some charge over 0.1 eV lower in r²SCAN in 18 of 70 random defects, by 0.55 eV on average (19% of those formation energies) and up to 1.3. After two, a third round did so in 8 of 50 others, by 0.47 eV on average (23% of those formation energies) and up to 1.0. A state with fewer than two unpaired electrons had our DFT code's light search for lower electronic states, and its standard one lowered none of 180 such states. In 139 defects, VASP's r²SCAN levels on the same structures differed by 0.02 eV on average (0.8% of the first layer's HSE06 gap).", "notes": ["In a cell of twice the area, charge −1 relaxed to other bonds, which is part of its change there.", "The defect may have further levels in its own layer's wider gap, since a charge whose orbital lies in the bands of amorphous InGaZnO₄ can't be kept on it here.", "A level within about 1 eV of an edge of amorphous Al₂O₃ may be that of a carrier which the glass traps by itself, beside the defect.", "In HSE06 the valence band of amorphous Al₂O₃ reaches into the gap of amorphous InGaZnO₄, to 0.21 eV, so a level or a Fermi level under that lies in that band."], "conventions": "Edges, levels and orbitals count from each functional's own valence edge of amorphous InGaZnO₄, where that layer comes nearest to the defect. A formation energy has the Fermi level there, and exchanges atoms with hcp Zn and fcc Al. A solid element has its r²SCAN structure, a dense k-mesh, and no spin unless it's Cr, Mn, Fe, Co or Ni. A hybrid's energy for a metal is a doubtful zero, as the program often warned there of an unstable state, and its search lowered Co and Ni by 0.1 to 0.3 eV an atom. Atoms keep their numbers in the clean stack. The near atoms' places count from the defect's centre, with z across the layers. Each is at its periodic image nearest that, so a bond may cross the cell's edge. An IAO charge is an atom's charge in our DFT code's intrinsic atomic orbitals. A distortion includes any shift of whole layers against each other, which so small a cell can exaggerate.", "the_site_in_the_clean_stack_in_HSE06": {"atoms": [{"atom": "Al189", "bonds_angstrom": ["O 1.775", "O 1.782", "O 1.855", "O 1.868", "O 1.896"], "iao_charge": 1.31}]}, "band_edges_eV": {"HSE06": {"amorphous InGaZnO₄": {"valence": 0.0, "conduction": 2.62}, "amorphous Al₂O₃": {"valence": 0.21, "conduction": 5.65}}, "HISS": {"amorphous InGaZnO₄": {"valence": 0.0, "conduction": 3.55}, "amorphous Al₂O₃": {"valence": 0.14, "conduction": 6.65}}, "TASK": {"amorphous InGaZnO₄": {"valence": 0.0, "conduction": 2.47}, "amorphous Al₂O₃": {"valence": 0.1, "conduction": 6.22}}, "r²SCAN": {"amorphous InGaZnO₄": {"valence": 0.0, "conduction": 1.51}, "amorphous Al₂O₃": {"valence": 0.18, "conduction": 4.55}}}, "lowest held charges as the Fermi level rises through the gap of amorphous InGaZnO₄": {"HSE06": ["+1", "0", "−1"], "HISS": ["+1", "0", "−1"], "TASK": ["0", "−1"], "r²SCAN": ["0", "−1"]}, "charge_transition_levels": [{"charges": "+1/0", "eV": {"HSE06": 0.5, "HISS": 0.72, "TASK": -0.22, "r²SCAN": -0.11}, "against amorphous InGaZnO₄": {"in the gap": ["HSE06", "HISS"], "under the valence edge": ["TASK", "r²SCAN"]}, "in_HSE06": {"both_charges_can_be_the_lowest": true, "mass_weighted_distortion_angstrom_root_u": 12.4, "note": "The two charges differ in their bonds, so the distortion and any relaxation energy include that rebonding, which may have a barrier.", "from the edges of amorphous InGaZnO₄, eV": {"over_valence": 0.5, "under_conduction": 2.13}, "from the edges of amorphous Al₂O₃, eV": {"over_valence": 0.28, "under_conduction": 5.15}, "at the fixed atoms of charge +1": {"vertical_level_eV": 2.52, "relaxation_energy_eV": 2.03}, "eV in a cell of twice the area": 0.46}}, {"charges": "0/−1", "eV": {"HSE06": 1.72, "HISS": 2.38, "TASK": 0.6, "r²SCAN": 0.92}, "against amorphous InGaZnO₄": {"in the gap": ["HSE06", "HISS", "TASK", "r²SCAN"]}, "in_HSE06": {"both_charges_can_be_the_lowest": true, "mass_weighted_distortion_angstrom_root_u": 6.7, "note": "The two charges differ in their bonds, so the distortion and any relaxation energy include that rebonding, which may have a barrier.", "from the edges of amorphous InGaZnO₄, eV": {"over_valence": 1.72, "under_conduction": 0.91}, "from the edges of amorphous Al₂O₃, eV": {"over_valence": 1.5, "under_conduction": 3.93}, "at the fixed atoms of charge −1": {"vertical_level_eV": 0.2, "relaxation_energy_eV": 1.52}, "eV in a cell of twice the area": 1.76}}], "U = E(q+1) + E(q−1) − 2E(q), in eV, by q": {"0": {"HSE06": 1.22, "HISS": 1.65, "TASK": 0.82, "r²SCAN": 1.03}}, "charge_states": [{"charge": "+1", "formation_energy_eV": {"HSE06": 5.55, "HISS": 5.55, "r²SCAN": 6.11}, "in_HSE06": {"net_spin_moment_mu_B": 2, "atoms": [{"atom": "Zn271", "bonds_angstrom": {"O196": 1.913, "O66": 1.956, "O239": 2.04, "O213": 2.05, "O207": 2.073}, "iao_charge": 1.59}, {"atom": "O207", "bonds_angstrom": {"Al162": 1.891, "Al142": 1.92, "Zn271": 2.073}, "bond_angles_degrees": [112.0, 116.0, 125.5], "iao_charge": -0.68, "iao_charge_in_the_clean_stack": -0.89}, {"atom": "O239", "bonds_angstrom": {"Al176": 1.799, "Al156": 1.875, "Zn271": 2.04}, "bond_angles_degrees": [90.5, 120.0, 149.5], "iao_charge": -0.7, "iao_charge_in_the_clean_stack": -0.93}, {"atom": "O123", "bonds_angstrom": {"Al175": 1.819, "Al162": 1.9, "Al142": 1.981}, "bond_angles_degrees": [108.9, 112.3, 113.1], "iao_charge": -0.71, "iao_charge_in_the_clean_stack": -0.89}, {"atom": "O228", "bonds_angstrom": {"Al188": 1.88, "Al156": 1.901, "Al171": 1.913, "Al176": 2.162}, "bond_angles_degrees": [89.3, 98.5, 99.7, 102.9, 104.3, 151.0], "iao_charge": -0.73, "iao_charge_in_the_clean_stack": -0.86}, {"atom": "O82", "bonds_angstrom": {"Al172": 1.884, "Al153": 1.976, "Al171": 2.013, "Al176": 2.104}, "bond_angles_degrees": [86.4, 91.4, 93.6, 94.0, 97.3, 173.5], "iao_charge": -0.87, "iao_charge_in_the_clean_stack": -0.87}, {"atom": "Al149", "bonds_angstrom": {"O105": 1.729, "O204": 1.758, "O130": 1.759, "O134": 1.786}, "bond_angles_degrees": [92.4, 99.1, 106.6, 115.4, 119.2, 123.1], "iao_charge": 1.31, "iao_charge_in_the_clean_stack": 1.29}], "new_bonds_angstrom": {"O66–Zn271": 1.96, "O82–Al176": 2.1, "Al146–O213": 2.0, "O196–Zn271": 1.91, "O207–Zn271": 2.07, "O213–Zn271": 2.05, "O239–Zn271": 2.04}, "broken_bonds_angstrom": {"O82–Al149": 2.64}, "largest_move_of_a_host_atom_angstrom": {"within 5 Å": 0.42, "beyond": 0.14}, "hirshfeld_spins": {"O207": 0.58, "O239": 0.53, "O123": 0.36, "O228": 0.28}, "hyperfine_couplings_MHz": [{"atom": "O207", "isotope": "O-17", "isotropic": -22.2, "principal_values": [-120.5, 24.9, 29.1]}, {"atom": "O239", "isotope": "O-17", "isotropic": -15.5, "principal_values": [-111.0, 32.2, 32.5]}, {"atom": "O123", "isotope": "O-17", "isotropic": -25.9, "principal_values": [-91.5, 6.7, 7.0]}, {"atom": "O228", "isotope": "O-17", "isotropic": -30.9, "principal_values": [-83.4, -4.8, -4.5]}], "localised_orbitals": [{"eV": 1.83, "spin": "down", "filling": 0.0, "share_on_the_near_atoms": 0.64, "largest_shares": {"O239": 0.49, "O228": 0.26}}], "included_correction_for_periodic_images_eV": 0.08, "near_atoms_angstrom": {"Zn271": [-0.02, -0.02, -0.07], "O196": [-1.76, -0.74, 0.29], "O66": [1.77, 0.45, -0.68], "O207": [0.66, -0.2, 1.88], "O239": [0.47, -1.99, -0.3], "O213": [-0.56, 1.74, -0.97], "Al186": [1.42, 2.09, -1.2], "Al156": [-1.29, -2.49, 0.13], "Al167": [-1.13, 2.81, 0.37], "O201": [-0.12, 2.69, 1.8], "Al162": [0.4, -1.89, 2.7], "Al163": [3.17, -0.57, -0.89], "Al146": [-0.77, 1.5, -2.94], "O210": [-1.69, -2.31, -1.96], "Al142": [2.16, 0.73, 2.63], "O113": [-0.36, -0.24, -3.49], "Al174": [-3.47, -0.73, -0.03], "Al176": [1.69, -3.25, -0.71], "O123": [2.17, -1.24, 2.88], "O228": [-0.35, -3.96, -0.63], "Al175": [3.35, -2.06, 1.77], "O82": [1.14, -3.23, -2.74], "Al171": [-0.75, -3.86, -2.5], "Al153": [2.91, -2.43, -3.08], "Al188": [0.3, 5.28, -0.54], "O134": [-1.1, -3.59, -4.31], "O105": [1.05, -1.89, -5.45], "Al172": [1.81, -4.96, -3.07], "Al149": [0.4, -3.48, -5.26], "O204": [1.38, -4.87, -4.81], "O130": [0.34, -3.74, -7.0]}}, "change of HSE06's formation energy in a cell of twice the area, eV": 0.02, "higher_forms_without_the_electronic_search": {"r²SCAN": [{"eV_higher": 0.44, "net_spin_moment_mu_B": 0, "new_bonds_angstrom": {"O66–Zn271": 1.96, "Al146–O213": 2.05, "O196–Zn271": 1.92, "O207–Zn271": 1.97, "O213–Zn271": 2.04, "O239–Zn271": 1.91}}]}}, {"charge": "0", "formation_energy_eV": {"HSE06": 6.05, "HISS": 6.27, "r²SCAN": 6.0}, "in_HSE06": {"net_spin_moment_mu_B": 1, "atoms": [{"atom": "Zn271", "bonds_angstrom": {"O196": 1.922, "O207": 1.953, "O66": 1.97, "O239": 2.07, "O213": 2.156}, "iao_charge": 1.57}, {"atom": "O207", "bonds_angstrom": {"Al142": 1.823, "Zn271": 1.953}, "bond_angles_degrees": [134.4], "iao_charge": -0.62, "iao_charge_in_the_clean_stack": -0.89}, {"atom": "In39", "bonds_angstrom": {"O218": 2.044, "O102": 2.059, "O70": 2.091, "O261": 2.238, "O117": 2.349}, "iao_charge": 1.24, "iao_charge_in_the_clean_stack": 1.25}, {"atom": "O72", "bonds_angstrom": {"Ga1": 1.838, "Ga2": 1.872, "In21": 2.421}, "bond_angles_degrees": [109.5, 116.9, 118.1], "iao_charge": -0.8, "iao_charge_in_the_clean_stack": -0.8}, {"atom": "O97", "bonds_angstrom": {"Al170": 1.804, "Al165": 1.813, "Ga9": 1.938}, "bond_angles_degrees": [113.5, 114.9, 131.0], "iao_charge": -0.86, "iao_charge_in_the_clean_stack": -0.84}, {"atom": "Al187", "bonds_angstrom": {"O92": 1.77, "O99": 1.773, "O251": 1.799, "O249": 1.896}, "bond_angles_degrees": [87.3, 100.8, 111.4, 113.8, 117.9, 119.8], "iao_charge": 1.32, "iao_charge_in_the_clean_stack": 1.32}, {"atom": "Al162", "bonds_angstrom": {"O222": 1.738, "O123": 1.884, "O269": 1.885, "O239": 1.903, "O212": 1.957}, "iao_charge": 1.3, "iao_charge_in_the_clean_stack": 1.33}, {"atom": "Al165", "bonds_angstrom": {"O212": 1.709, "O244": 1.791, "O97": 1.813, "O251": 1.827}, "bond_angles_degrees": [95.8, 101.8, 105.9, 109.3, 113.8, 127.0], "iao_charge": 1.37, "iao_charge_in_the_clean_stack": 1.35}], "new_bonds_angstrom": {"In39–O117": 2.35, "O66–Zn271": 1.97, "Al146–O213": 1.96, "Al162–O239": 1.9, "Al187–O249": 1.9, "O196–Zn271": 1.92, "O207–Zn271": 1.95, "O213–Zn271": 2.16, "O239–Zn271": 2.07}, "broken_bonds_angstrom": {"In39–O72": 3.08, "O97–Al187": 2.78, "Al162–O207": 2.65, "Al165–O222": 2.6}, "largest_move_of_a_host_atom_angstrom": {"within 5 Å": 0.85, "beyond": 0.65}, "hirshfeld_spins": {"O207": 0.77}, "hyperfine_couplings_MHz": [{"atom": "O207", "isotope": "O-17", "isotropic": -53.8, "principal_values": [-314.5, 76.2, 77.0]}, {"atom": "O201", "isotope": "O-17", "isotropic": -36.5, "principal_values": [-68.4, -20.7, -20.5]}, {"atom": "O123", "isotope": "O-17", "isotropic": -19.9, "principal_values": [-43.7, -8.0, -7.9]}, {"atom": "Al142", "isotope": "Al-27", "isotropic": -31.2, "principal_values": [-32.9, -32.5, -28.3]}], "included_correction_for_periodic_images_eV": 0.0, "near_atoms_angstrom": {"Zn271": [0.0, 0.0, 0.0], "O196": [-1.74, -0.78, 0.24], "O207": [0.55, 0.53, 1.8], "O66": [1.75, 0.5, -0.76], "O239": [0.57, -1.91, 0.55], "O213": [-0.59, 1.8, -1.02], "Al156": [-1.22, -2.53, 0.25], "Al186": [1.41, 2.13, -1.24], "Al167": [-1.12, 2.85, 0.34], "Al162": [0.43, -2.03, 2.45], "Al163": [3.09, -0.58, -0.89], "O201": [-0.12, 2.81, 1.79], "Al146": [-0.79, 1.57, -2.96], "O210": [-1.68, -2.27, -2.03], "Al142": [2.16, 0.76, 2.62], "Al174": [-3.45, -0.75, -0.03], "O113": [-0.4, -0.17, -3.53], "O123": [2.06, -1.13, 2.7], "O212": [-1.05, -3.18, 1.87], "O222": [-0.65, -1.4, 3.65], "O269": [0.99, -3.56, 3.39], "Al165": [-1.93, -3.63, 3.27], "O244": [-3.49, -2.77, 3.16], "Al170": [0.51, -3.63, 5.07], "O99": [-0.67, 3.86, 4.94], "O249": [-3.54, 3.47, 3.92], "O97": [-1.29, -3.77, 4.96], "O251": [-2.44, -5.38, 3.13], "Al187": [-2.23, 4.64, 4.62], "Ga9": [-2.2, -3.79, 6.67], "O117": [-0.53, 4.52, -6.68], "O102": [-0.89, 1.88, -7.85], "O92": [-3.1, 5.34, 5.99], "Ga2": [-0.62, 0.46, -9.06], "In39": [-1.22, 3.69, -8.77], "O70": [-2.64, 5.21, -8.53], "O218": [0.36, 4.57, -9.73], "O72": [-0.44, 1.39, -10.67], "Ga1": [1.26, 1.72, -11.29], "O261": [-2.13, 3.91, -10.8], "In21": [-1.85, 0.7, -12.51]}}, "change of HSE06's formation energy in a cell of twice the area, eV": -0.02, "higher_forms_without_the_electronic_search": {"r²SCAN": [{"eV_higher": 0.16, "net_spin_moment_mu_B": 1, "new_bonds_angstrom": {"O66–Zn271": 1.96, "Al146–O213": 1.97, "Al162–O239": 1.94, "O196–Zn271": 1.92, "O207–Zn271": 1.97, "O213–Zn271": 2.13, "O239–Zn271": 2.07}}, {"eV_higher": 0.38, "net_spin_moment_mu_B": 1, "new_bonds_angstrom": {"O66–Zn271": 1.98, "Al146–O213": 2.02, "O196–Zn271": 1.93, "O207–Zn271": 1.94, "O213–Zn271": 2.06, "O239–Zn271": 1.95}}]}}, {"charge": "−1", "formation_energy_eV": {"HSE06": 7.77, "HISS": 8.65, "r²SCAN": 6.92}, "in_HSE06": {"net_spin_moment_mu_B": 0, "atoms": [{"atom": "Zn271", "bonds_angstrom": {"O207": 1.922, "O196": 1.938, "O66": 1.988, "O239": 2.086, "O213": 2.186}, "iao_charge": 1.56}, {"atom": "In39", "bonds_angstrom": {"O218": 2.046, "O102": 2.06, "O70": 2.091, "O261": 2.25, "O117": 2.329}, "iao_charge": 1.23, "iao_charge_in_the_clean_stack": 1.25}, {"atom": "O72", "bonds_angstrom": {"Ga1": 1.837, "Ga2": 1.874, "In21": 2.426}, "bond_angles_degrees": [109.5, 116.9, 118.3], "iao_charge": -0.81, "iao_charge_in_the_clean_stack": -0.8}], "new_bonds_angstrom": {"In39–O117": 2.33, "O66–Zn271": 1.99, "Al146–O213": 1.96, "Al162–O239": 2.03, "O196–Zn271": 1.94, "O207–Zn271": 1.92, "O213–Zn271": 2.19, "O239–Zn271": 2.09}, "broken_bonds_angstrom": {"In39–O72": 3.09}, "largest_move_of_a_host_atom_angstrom": {"within 5 Å": 0.7, "beyond": 0.52}, "localised_orbitals": [{"eV": 0.75, "spin": "both", "filling": 1.0, "share_on_the_near_atoms": 0.75, "largest_shares": {"O207": 0.56, "O123": 0.1, "O239": 0.1}}], "included_correction_for_periodic_images_eV": 0.07, "near_atoms_angstrom": {"Zn271": [0.01, 0.07, 0.19], "O196": [-1.74, -0.75, 0.11], "O66": [1.76, 0.51, -0.67], "O239": [0.66, -1.9, 0.38], "O207": [0.36, 0.1, 2.08], "O213": [-0.59, 1.81, -1.0], "Al156": [-1.14, -2.46, 0.1], "Al186": [1.38, 2.11, -1.22], "Al162": [0.39, -1.74, 2.39], "Al167": [-1.15, 2.86, 0.36], "Al163": [3.07, -0.61, -0.84], "Al142": [2.01, 0.64, 2.61], "O201": [-0.17, 2.86, 1.79], "Al146": [-0.8, 1.55, -2.93], "O210": [-1.67, -2.32, -2.01], "O113": [-0.42, -0.2, -3.52], "Al174": [-3.46, -0.77, -0.03], "O117": [-0.52, 4.51, -6.69], "O102": [-0.88, 1.87, -7.85], "Ga2": [-0.62, 0.46, -9.06], "In39": [-1.2, 3.69, -8.76], "O70": [-2.63, 5.2, -8.52], "O218": [0.37, 4.57, -9.74], "O72": [-0.43, 1.39, -10.67], "Ga1": [1.27, 1.73, -11.3], "O261": [-2.12, 3.91, -10.8], "In21": [-1.85, 0.7, -12.51]}}, "change of HSE06's formation energy in a cell of twice the area, eV": 0.02, "higher_forms_without_the_electronic_search": {"r²SCAN": [{"eV_higher": 0.04, "net_spin_moment_mu_B": 0, "new_bonds_angstrom": {"O66–Zn271": 1.99, "Al146–O213": 1.96, "Al162–O239": 2.02, "O196–Zn271": 1.93, "O207–Zn271": 1.93, "O213–Zn271": 2.18, "O239–Zn271": 2.09}}]}}], "to_add_to_HSE06's_formation_energies_eV": {"with Al from amorphous Al₂O₃ that is in equilibrium with the element O": -7.49}, "charges_tried_and_not_held": {"HSE06": {"+2": "the charge or a change of bonds went elsewhere in the stack"}, "r²SCAN": {"+4": "a hole lay in the stack's own filled states, wholly or in part", "+3": "a hole lay in the stack's own filled states, wholly or in part", "+2": "a hole lay in the stack's own filled states, wholly or in part"}}, "agreement_of_the_functionals": {"formation_energies_of_one_sign": "3 of 3"}, "run_times": ["r²SCAN relaxation in our DFT code, 28 runs (270 atoms): 71 to 980 s each on 16 vCPUs (AMD EPYC, AMD EPYC 9755, Intel Xeon, Intel Xeon 6975P-C).", "search of the defect's forms with the learned potential PET-MAD, 2 runs (270 atoms): 196 to 247 s each on 16 vCPUs (AMD EPYC).", "r²SCAN single point with a search for lower states in our DFT code, 4 runs (270 atoms): 135 to 1,453 s each on 16 vCPUs (AMD EPYC, Intel Xeon).", "r²SCAN rough single points on the proposed forms in our DFT code, 3 runs (270 atoms): 84 to 257 s each on 16 vCPUs (AMD EPYC, Intel Xeon).", "relaxations with a learned potential, and not DFT, 6 runs (270 atoms): 5 to 15 s each on one shared H100.", "HSE06 relaxation in our DFT code (270 atoms): 19 s on one H200.", "HSE06 single point with a search for lower states in our DFT code (270 atoms): 35 s on one H200.", "HSE06 relaxation in our DFT code, 7 runs (270 to 540 atoms): 17 to 123 s each on one H100.", "HSE06 single point with a search for lower states in our DFT code, 3 runs (270 atoms): 37 to 131 s each on one H100.", "HISS single point with a search for lower states in our DFT code, 3 runs (270 atoms): 754 to 9,361 s each on 32 vCPUs (AMD EPYC, Intel Xeon).", "HISS single point with a search for lower states in our DFT code (270 atoms): 63 s on one H100.", "TASK single point with a search for lower states in our DFT code, 4 runs (270 atoms): 129 to 1,321 s each on 16 vCPUs (AMD EPYC, Intel Xeon).", "HSE06 single point with a search for lower states in our DFT code, 3 runs (270 atoms): 2,357 to 3,190 s each on 32 vCPUs (AMD EPYC, Intel Xeon).", "HSE06 relaxation in our DFT code (540 atoms): 555 s on 60 vCPUs (Intel Xeon)."]}